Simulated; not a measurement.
{"formula": "La3Ru2B2N3", "space_group": "I4/mmm", "property": "optical response and colour of a metal", "method": {"name": "r²SCAN", "program": "dft", "known_error": "In our tests on 21 metals, its reflectance near 633 nm missed the measured one by 4 percentage points in the median, but by 19 to 28 in copper, TiN and AuAl₂, and in an earlier test by 38 in VN."}, "notes": ["The spectrum is that of independent particles, without local fields or spin–orbit coupling. The free electrons' damping isn't calculated, but taken as 0.1 eV. The transitions between bands are smeared by 0.1 eV, and their lifetimes, which would smooth peaks and dips, are left out.", "A reflectance is a flat surface's at normal incidence, and the colour is that of its mirror reflection in daylight. They and ε are means over polarisations. The film is free-standing and has that mean ε, and the sunlight is AM1.5G. The sphere is far smaller than the wavelength, and a value for a range is a mean over photon energy.", "r²SCAN misplaces the f levels of La, so the transitions from or to them are unreliable.", "The lowest plasmon is taken as the first energy at which ε₁ rises through zero with an ε₂ under 2, or under 5 if that zero is sharp. The strongest peak of energy loss can lie far higher. Over 8 eV ε₁ often grazes zero, so the plasmon can be many eV wide, and another zero could have counted. Its energy hasn't been tested against measurement."], "values": {"unscreened_plasma_energy_of_free_electrons_eV": 4.16, "least_unscreened_plasma_energy_over_polarisations_eV": 1.17, "polarisation_of_plasmon_and_onset": "across c", "lowest_plasmon_eV": 11.31, "interband_onset_eV": null, "reflectance_percent": {"450 nm": 35, "550 nm": 42, "633 nm": 50, "650 nm": 51}, "permittivity_at_633_nm": {"ε1": 3.6, "ε2": 10}, "interband_ε2": {"0.5 eV": 26, "0.75 eV": 26, "1 eV": 16, "1.25 eV": 8.1, "1.5 eV": 8.7, "2 eV": 10, "3 eV": 9.8, "5 eV": 6.1}, "colour_CIELAB": {"L*": 71, "a*": 7, "b*": 9, "C*": 12}, "sunlight_absorbed_by_an_opaque_piece_percent": 47, "daylight_through_a_10_nm_film_percent": 40, "width_of_hyperbolic_range_eV": 0.56, "absorption_of_a_small_sphere_in_water_um2_per_um3": {"400 to 700 nm": 23, "700 to 1350 nm": 7.0}, "mean_interband_ε2_from_800_to_2500_nm": 17}, "structure": {"cell": {"a": 3.77, "c": 20.99}, "sites": [["La", "2a", 0, 0, 0], ["La", "4e", 0, 0, 0.3744], ["Ru", "4d", 0, 0.5, 0.25], ["B", "4e", 0, 0, 0.1904], ["N", "2b", 0, 0, 0.5], ["N", "4e", 0, 0, 0.1204]], "relaxed_in": "r²SCAN", "starting_structure": "a calculated one, made by putting other elements into a structure from the Materials Project or the Crystallography Open Database and relaxing it with the learned potential PET-OMat"}, "ground_state": {"method": "r²SCAN", "program": "dft", "energy_above_hull_meV_per_atom": 12, "magnetic_order": "none"}, "notes_on_the_results": {"notes": ["The free electrons' plasma energy is 4.16 eV (5.0 across c and 1.2 along c). The plasmon is given for light polarised across c, where the crystal conducts best. That polarisation's ε₁ first rises through zero at 2.35 eV, but with an ε₂ of 4.8 that is too damped to count as a plasmon. With such a loss a zero counts only if its width is under a fifth of its energy, and this one's width is 0.79 eV. The lowest zero that is sharp, or has little loss, is the plasmon at 11.31 eV.", "Up to 8 eV, the mean ε₂ of the transitions between bands has a local peak of 10 at 2.1 eV. For light polarised across c, the ε₂ of the transitions between bands is already over 1 at 0.3 eV, the lowest energy that is looked at, so no onset is given. A clear window, in which it stays under 1 just above the plasmon, is looked for only where the plasmon lies under 5 eV.", "At 633 nm, by axis, ε is −3.8 + 7.2i across c and 19 + 17i along c. Depending on the polarisation, it reflects 51% across c and 47% along c, a contrast of 4 points.", "Between 0.5 and 5 eV, a small sphere of it in water absorbs with its most prominent peak at 2.23 eV, where its cross-section for each volume is 29 μm² per μm³ and ε is −1.5 + 5.1i for the polarisation that absorbs most. By 5 eV that cross-section has risen further, to 40. The sphere's plasmon needs ε₁ near −3.5 and a small ε₂.", "From 0.91 eV to 1.47 eV the crystal is hyperbolic: ε₁ is negative for one polarisation and positive for another, and in both larger in size than ε₂. The loss matters least at 1.12 eV, where ε is −26 + 11i across c and 19 + 6.2i along c. Its lower end is set by the negative ε₁, and just beyond it ε is −36 + 36i across c. Its upper end is set by the negative ε₁, and just beyond it ε is −8.6 + 8.8i across c. The next widest such range is from 0.38 to 0.63 eV."]}, "run_times": {"this_property": ["r²SCAN single point with independent-particle optics (10 atoms, 512 k-points, 136 bands, k·p interpolation between the k-points): 1.8 min on 4 vCPUs (AMD EPYC)."]}}